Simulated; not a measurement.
{"formula": "CuMg7O8", "space_group": "P4/mmm", "property": "plasma frequency and Fermi velocity", "method": {"name": "r²SCAN", "program": "The DFT code and BoltzTraP2 26.3.1", "known_error": "In our tests on 28 metals, its plasma frequencies missed the measured ones by 13% in the median and were mostly too high, most of all in the magnets Fe and FeSn, at 1.7 and 2.6 times the measured."}, "notes": ["BoltzTraP2 interpolated the bands from 858 irreducible k-points. The sums over the Fermi surface are at 300 K, without spin–orbit coupling. The plasma frequency is Drude's, unscreened. All electrons are taken to have one mean free path λ, which isn't calculated. Correlations that make electrons heavier are left out.", "These are the figures of the magnetic order that is given, and can change much with that order.", "The remaining notes are on the crystal's structure and ground state.", "Without a U, r²SCAN can turn an insulating oxide or halide with moments into a metal.", "r²SCAN can give a metal moments that are too large, or that the real one lacks, and can choose the wrong order."], "caution": "Some of these results are doubtful; see the notes after them.", "values": {"plasma_frequency_eV": 1.72, "rms_fermi_velocity_1e5_m_per_s": 4.04, "resistivity_times_mean_free_path_1e-16_ohm_m2": 68.7, "lowest_plasma_frequency_eV": 0.19, "highest_plasma_frequency_eV": 2.11, "resistivity_times_mean_free_path_along_best_axis_1e-16_ohm_m2": 46.0, "resistivity_times_mean_free_path_along_worst_axis_1e-16_ohm_m2": null, "spin_polarisation_of_current_percent": -99}, "structure": {"cell": {"a": 4.211, "c": 8.381}, "sites": [["Cu", "1a", 0, 0, 0], ["Mg", "1b", 0, 0, 0.5], ["Mg", "1c", 0.5, 0.5, 0], ["Mg", "1d", 0.5, 0.5, 0.5], ["Mg", "4i", 0, 0.5, 0.248], ["O", "2e", 0, 0.5, 0.5], ["O", "2f", 0, 0.5, 0], ["O", "2g", 0, 0, 0.2507], ["O", "2h", 0.5, 0.5, 0.2492]], "relaxed_in": "r²SCAN", "starting_structure": "a calculated one, made by putting other elements into a structure from the Materials Project or the Crystallography Open Database and relaxing it with the learned potential PET-OMat"}, "ground_state": {"method": "r²SCAN", "program": "dft", "energy_above_hull_meV_per_atom": 23, "magnetic_order": "ferromagnetic", "kind_of_order_is_decided_in_this_method": false}, "notes_on_the_results": {"notes": ["The plasma frequency is 2.11 eV in the ab plane and 0.19 along c, with a root mean square of 1.72.", "The resistivity times λ is 46.0 × 10⁻¹⁶ Ω m² in the ab plane and 5300 along c, with a harmonic mean of 68.7. A product of over 999 isn't given as a value, since it is only rough, and the k-mesh's noise can make it far too low.", "The mean plasma frequency is 0.15 eV for the majority spin and 1.72 eV for the minority spin, which add in squares. In these sums the two spins have 0.00 and 0.06 states per eV and atom. With one relaxation time, the current's spin polarisation is 99%, in favour of the minority spin.", "A plasma frequency under 0.2 eV may be mostly the k-mesh's noise.", "The remaining notes are on the crystal's structure and ground state.", "The magnetic order is undecided, since the lowest states are too close to rank with confidence.", "The Cu ions lie on a symmetry axis and, by a rough count from the net moment, may have their d level partly filled, and no run started from a Jahn–Teller distortion that alternates from ion to ion. So r²SCAN could have missed a gap that needs such a distortion, or an order of the orbitals or charges.", "The ground state's Fermi level lies about 1.2 eV below a gap of about 1.9 eV, with 1 hole between them for every 16 atoms."]}, "run_times": {"this_property": ["r²SCAN single point with band energies, 8 runs (16 atoms, 864 k-points, spin-polarised): from 28 s (bands at 60 k-points) to 69 s (bands at 320 k-points) on 16 vCPUs, summing to 6.0 min.", "BoltzTraP2, band interpolation and Boltzmann transport, 4 runs (16 atoms, 3 bands): from 2 s (140 irreducible k-points) to 6 s (858 irreducible k-points) on 4 vCPUs (Intel Xeon), summing to 14 s.", "Together these used 97 vCPU-minutes."]}}